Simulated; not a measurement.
{"formula": "BaSr2WO6", "space_group": "P2_1/c", "property": "band gap under pressure", "method": {"name": "r²SCAN, from cells of slightly less and more volume with the shape and atoms relaxed, at 0 K", "program": "dft", "known_error": "In our tests of r²SCAN on nine mostly stiff crystals without moments, the gap's dE/d ln V was on average 1.0 eV from the measured one and its dE/dP 7 meV per GPa, though a soft crystal's error per GPa can be many times that."}, "notes": ["The slopes leave out spin–orbit coupling, which can change them.", "The remaining notes are on the crystal's structure and ground state.", "In a wide-gap oxide of Ti, V, Nb, Ta, Mo or W, the gap in r²SCAN is typically 0 to 15% below the measured edge of absorption, by our tests."], "values": {"gap_slope_with_pressure_meV_per_GPa": 11.5, "gap_slope_with_log_volume_eV": -1.14, "least_direct_gap_slope_with_log_volume_eV": -2.24, "hydrostatic_bulk_modulus_GPa": 99.3}, "structure": {"cell": {"a": 5.848, "b": 6.309, "c": 10.252, "beta": 123.88}, "sites": [["Ba", "2a", 0, 0, 0], ["Sr", "4e", 0.2207, 0.0464, 0.733], ["W", "2d", 0.5, 0, 0.5], ["O", "4e", 0.1896, 0.1566, 0.4663], ["O", "4e", 0.262, 0.7477, 0.909], ["O", "4e", 0.4103, 0.0842, 0.295]], "relaxed_in": "r²SCAN", "starting_structure": "a calculated one from the Alexandria database"}, "ground_state": {"method": "r²SCAN", "program": "dft", "energy_above_hull_meV_per_atom": 77, "band_gap_eV": 3.35, "band_gap_with_spin_orbit_eV": 3.3, "magnetic_order": "none"}, "notes_on_the_results": {"notes": ["With 2% less and more volume (steps of 0.02 in ln V), and the shape and atoms relaxed, the pressure changes by +2.09 and −1.89 GPa, which is a bulk modulus of 99.3 GPa. Each 1% of volume changes a by 0.26%, b by 0.27% and c by 0.44%, and the angles too.", "The r²SCAN gap changes by +22 meV when squeezed and by −24 meV when stretched, so dE/d ln V is −1.14 eV and dE/dP is 11.5 meV per GPa.", "The least direct gap changes by +44 meV when squeezed and by −46 meV when stretched, so its dE/d ln V is −2.24 eV and its dE/dP is 22.6 meV per GPa."]}, "run_times": {"this_property": ["r²SCAN relaxation in a fixed cell, 7 runs (20 atoms, 126 k-points): from 15 s (1 step) to 26 s (4 steps) on 16 vCPUs (AMD EPYC), summing to 2.3 min.", "r²SCAN single point with band energies, 3 runs (20 atoms, 36 k-points): from 10 s (bands at 50 k-points) to 15 s (bands at 81 k-points) on 16 vCPUs (AMD EPYC), summing to 37 s.", "Together these used 47 vCPU-minutes."]}}